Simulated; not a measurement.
{"formula": "Li2CrCl4", "space_group": "C2/m", "property": "magnetocrystalline anisotropy and orbital moments", "method": {"name": "r²SCAN with spin–orbit coupling, in the projected form, by second variation", "program": "dft", "known_error": "Our tests hardly cover such a crystal, and so don't give its error. r²SCAN has no unique form for spins that can tilt. On 60 random magnets with small cells, in the DFT code but with older PAW data and coarser k-meshes, the spin–orbit part in its multicollinear form, which we trust less, differed from the projected form's by a median of 21%, and had the other sign for 6. In the projected form, second variation came within 10% of self-consistent runs for 56 of the 58 of those that had both."}, "notes": ["None of the insulators with first-row d³ or high-spin d⁵ ions that we set against measurement had a measured anisotropy over 0.3 meV per magnetic atom. Where the calculated one was larger, PBE and r²SCAN have differed by as much as a factor of two or three.", "The anisotropy is for 0 K, and includes the dipolar energy. We haven't tested the orbital moments against measurements.", "An element's sites are numbered as they come in the structure.", "The remaining notes are on the crystal's structure and ground state.", "In our tests on five chlorides and bromides, the gap in r²SCAN with a U was up to 1.5 eV too narrow.", "r²SCAN+U can choose the wrong magnetic order, or give one to a crystal that really has none."], "caution": "Some of these results are doubtful; see the notes after them.", "values": {"anisotropy_constant_MJ_per_m3": 0.39, "anisotropy_energy_meV_per_magnetic_atom": 0.34, "easy_axis": "[−0.53 0 1]", "hard_axis": "[0.48 0 1]", "direction_is_clear_of_the_known_error": null, "orbital_moments_μB": {"spins along [−0.53 0 1]": {"Cr": -0.026}, "spins along b": {"Cr": -0.008}}}, "structure": {"cell": {"a": 7.393, "b": 10.086, "c": 3.727, "beta": 93.33}, "sites": [["Li", "4e", 0.25, 0.25, 0], ["Cr", "2c", 0, 0, 0.5], ["Cl", "4h", 0, 0.2396, 0.5], ["Cl", "4i", 0.2427, 0, 0.9558]], "relaxed_in": "r²SCAN+U (U = 1 eV on Cr)", "starting_structure": "a calculated one from the Materials Project"}, "ground_state": {"method": "r²SCAN+U", "program": "dft", "energy_above_hull_meV_per_atom": 7, "magnetic_order": "antiferromagnetic"}, "notes_on_the_results": {"notes": ["In the calculated order, spins are opposed in all of the Cr–Cr pairs at 3.73 Å. The real crystal's pattern can be another.", "These values may be far off, even in sign, since it is an insulator whose Cr has 4 of one spin's d orbitals, and none of the other's, over 80% full.", "Spin–orbit coupling is added to the collinear state by second variation. In r²SCAN the spin moments within atomic spheres are Cr ±3.43, Cl2 ±0.03 μB. This calculation leaves out the U, so its moments and gap differ from the ground state's. Without spin–orbit coupling, and on a rough k-mesh, the gap is about 1.2 eV.", "The easiest direction comes out as [−0.53 0 1]. Spins along b cost 0.340 meV per magnetic atom more, and along [0.48 0 1], the hardest, 0.376. The barrier between the first two is K = 0.392 MJ/m³. In our tests on insulators semilocal functionals have missed by as much as this K, so which direction is easiest is in some doubt.", "In meV per magnetic atom, the energy along b less that along [−0.53 0 1] is made of +0.356 from spin–orbit coupling in second variation and −0.017 from the dipolar fields between the atoms (without a sample's shape). Half the change in each element's spin–orbit energy is Li +0.000, Cr +0.379, Cl −0.021. That splits what two elements cause together equally between them, and would add up to the first part if second order were exact.", "Orbital moments are means over a site's atoms, projected on orthogonalised (Löwdin) atomic orbitals, in second variation, and positive where parallel to the atom's spin.", "The dipolar part is summed over the spin density of the run without spin–orbit coupling. It leaves out each atom's field on itself, taking an atom to be all the points that lie nearest to it. With touching spheres as the atoms, it would be −0.009 meV per magnetic atom, in place of −0.017.", "In its projected form, r²SCAN sees the spin density only along the direction that is being tested, so a tilt of the spins away from that direction has no exchange field.", "The finest k-mesh has 288 points, with a smearing of 0.05 eV. The directions are compared by their free energies at that smearing. The PAW data and the cutoff, of 528 eV, are the defaults of the DFT code.", "The remaining notes are on the crystal's structure and ground state.", "The crystal lies 7 meV per atom above another structure of this formula, one from the Materials Project in space group C2/c."]}, "run_times": {"this_property": ["r²SCAN single point (14 atoms, 36 k-points, spin-polarised): 16 s on 4 vCPUs (Intel Xeon).", "NumPy and SciPy, dipolar sum over the spin density: 11 s on 4 vCPUs (Intel Xeon).", "r²SCAN single point with force-theorem magnetic anisotropy, continued from the converged state (14 atoms, 36 k-points, 288-point k-mesh for the non-self-consistent bands, spin-polarised): 2.8 min on 4 vCPUs (Intel Xeon).", "Together these used 13 vCPU-minutes."]}}